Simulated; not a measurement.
{"formula": "CeCoIn5", "space_group": "P4/mmm", "property": "magnetocrystalline anisotropy and orbital moments", "method": {"name": "r²SCAN with spin–orbit coupling, by second variation with a local stand-in for r²SCAN's exchange–correlation kernel in the spins' response", "program": "dft", "known_error": "Our tests hardly cover such a crystal, and so don't give its error."}, "notes": ["None of the figures below is given as a value, since its Ce has a 4f moment, which semilocal functionals spread into a band, so that in our tests on CeRh₃B₂ and CePd₂Al₃, of three such metals, PBE's easy direction was wrong.", "The finest k-mesh has 1,024 points, with 177 empty bands and a smearing of 0.1 eV.", "The remaining notes are on the crystal's structure and ground state.", "r²SCAN leaves the 4f electron of trivalent Ce at the Fermi level, which can make an insulator a metal. A partly filled 4f shell has several states in r²SCAN, and a calculation can end in one that is up to 0.1 eV per atom above the lowest.", "r²SCAN can give a metal moments that are too large, or that the real one lacks, and can choose the wrong order."], "structure": {"cell": {"a": 4.635, "c": 7.492}, "sites": [["Ce", "1a", 0, 0, 0], ["Co", "1b", 0, 0, 0.5], ["In", "1c", 0.5, 0.5, 0], ["In", "4i", 0, 0.5, 0.3089]], "relaxed_in": "r²SCAN", "starting_structure": "a measured one from the Crystallography Open Database"}, "values": {"anisotropy_constant_MJ_per_m3": null}, "ground_state": {"method": "r²SCAN", "program": "dft", "energy_above_hull_meV_per_atom": 0, "magnetic_order": "antiferromagnetic"}, "notes_on_the_results": {"notes": ["Spin–orbit coupling is added to the collinear state by second variation. In r²SCAN the spin moments within atomic spheres are Ce ±0.98, Co ±1.05 μB. The magnetic atoms are taken to be those of Ce and Co.", "The spins come out lying in the plane at right angles to c. Along c they cost 0.099 meV per magnetic atom more, so K = −0.197 MJ/m³, to within about 0.015 from the k-points and their smearing.", "Orbital moments within atomic spheres, in second variation, with the spins along c and then along a, and positive where parallel to the atom's spin: Ce −0.194 and −0.204; Co 0.078 and 0.092 μB.", "In the calculated order, Co spins are opposed in all of the Co–Co pairs at 4.64 Å and in none at 6.55 Å. In the calculated order, Ce spins are opposed in all of the Ce–Ce pairs at 4.64 Å and in none at 6.55 Å. The real crystal's pattern can be another."]}, "run_times": {"this_property": ["r²SCAN single point with force-theorem magnetic anisotropy, 2 runs (14 atoms, 128 k-points, spin-polarised): 48 s and 2.3 min (1,024-point k-mesh for the non-self-consistent bands) on 16 vCPUs (AMD EPYC).", "pymatgen, Ewald sums of magnetic dipoles: 2 s on 4 vCPUs (AMD EPYC).", "Together these used 50 vCPU-minutes."]}}